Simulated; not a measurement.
{"formula": "Ba5SrO6", "space_group": "C2/m", "property": "point defect", "of": {"defect": "interstitial Ba"}, "method": {"name": "DD-RSH-CAM supercell at one k-point, with the atoms held where r²SCAN left them after a search in PBEsol, and corrected for its size", "program": "VASP 6.6.1, with our DFT code for the band gap and the permittivities, and pydefect 0.10.1 for the correction", "known_error": "This sort of defect wasn't checked systematically, but donors' levels deeper than 0.1 eV were 0.4 eV from measured ones on average, and anion vacancies' 0.2 eV."}, "notes": ["Charges from +2 to 0 were calculated, in a supercell of 48 atoms whose images lie 10.3 Å apart. There, at one mean-value k-point, away from Γ, VASP relaxed six defect structures with PBEsol, and then, with r²SCAN, the best at each charge that the defect held. A relaxation stops, often at its first step in the second functional, once it is predicted to gain under 4 meV more in the first or 8 meV in the second, and that gain is counted. One that runs out of steps may have up to 50 meV left. The size correction (after Kumagai and Oba) uses a static permittivity of 47 to 50 by axis.", "Only its likeliest places were calculated, so a lower one may have been missed.", "The remaining notes are on the crystal's structure and ground state.", "The gap in r²SCAN is typically 20 to 30% too narrow, by our tests."], "caution": "Some of these results are doubtful; see the notes after them.", "values": {"stable_charges": null, "transition_levels": null}, "structure": {"cell": {"a": 6.717, "b": 11.636, "c": 6.706, "beta": 109.49}, "sites": [["Ba", "2a", 0, 0, 0], ["Ba", "4g", 0, 0.3355, 0], ["Ba", "4h", 0, 0.1672, 0.5], ["Sr", "2d", 0, 0.5, 0.5], ["O", "4i", 0.2611, 0, 0.7452], ["O", "8j", 0.2415, 0.3398, 0.7439]], "relaxed_in": "r²SCAN", "starting_structure": "a calculated one from the Alexandria database"}, "ground_state": {"method": "r²SCAN", "program": "our DFT code", "energy_above_hull_meV_per_atom": 13, "magnetic_order": "none"}, "notes_on_the_results": {"notes": ["VASP then ran DD-RSH-CAM on three of the defect's structures and on the perfect cell, with the atoms held. Those are the states that were stable in r²SCAN or might become so, and the hybrid hasn't tested any other charge. The valence-band top is the perfect cell's highest level, moved by r²SCAN's step from its k-point to the true top, and the gap of 4.8 eV is DD-RSH-CAM's by our DFT code. DD-RSH-CAM's share of exact exchange falls from 100% at short range to 26% at long range, which is the inverse of the crystal's electronic permittivity, and is half way between at 0.4 Å.", "Its levels in DD-RSH-CAM aren't settled, since at a charge of +1 and 0 a carrier has a wide orbital, which in so small a cell gains up to 0.5 eV too much by exchange with itself.", "Counting from the valence-band top, the study from r²SCAN's energies, in HSE06's gap of 3.5 eV, has (+2/+1) shallow, about 0.011 eV from the conduction-band bottom by a hydrogen-like model; (+1/0) shallow, under 0.01 eV from the conduction-band bottom by a hydrogen-like model.", "These further numbers aren't settled. By DD-RSH-CAM's own states, at +2, +1 and 0, (+2/+1) lies 0.43 eV below the conduction-band bottom, and (+1/0) lies 0.33 eV below the conduction-band bottom. The energy of so spread an electron depends on the cell. At its one k-point, the perfect crystal's lowest empty level lies 0.43 eV above the conduction-band bottom, and the electron gains up to 0.46 eV by exchange with itself."]}, "run_times": {"this_property": ["Our DFT code, r²SCAN DFPT permittivity and Born charges with their ground state (12 atoms, 4×4×4 k-mesh, further k-points of its own for the field's response): 17 s on 16 vCPUs (AMD EPYC).", "Our DFT code, RPA@r²SCAN dielectric matrix at one q-point with its ground state (12 atoms, 3 k-points, 1,031 empty bands, 150 eV screening cutoff): 17 s on 16 vCPUs (AMD EPYC).", "Our DFT code, DD-RSH-CAM single point (12 atoms, 36 k-points): 59 s on 16 vCPUs (AMD EPYC).", "Our DFT code, DD-RSH-CAM's screened stand-in single point with band energies (12 atoms, 36 k-points, bands at 1 k-point): 68 s on 16 vCPUs (AMD EPYC).", "Our DFT code, r²SCAN single point (12 atoms, 36 k-points): 8 s on 4 vCPUs (Intel Xeon 6975P-C).", "Our DFT code, HSE06 single point with band energies (12 atoms, 36 k-points, bands at 1 k-point): 40 s on 16 vCPUs (AMD EPYC).", "Our DFT code, r²SCAN single point with band energies (12 atoms, 100 k-points, bands at 4 k-points): 15 s on 4 vCPUs (Intel Xeon Platinum 8124M).", "Our DFT code, r²SCAN DFPT Γ-point phonons, permittivity and Born charges with their ground state (12 atoms, 4×4×4 k-mesh, further k-points of its own for the field's response): 95 s on 4 vCPUs (Intel Xeon 6975P-C).", "pydefect, finite-size charge corrections, 8 runs: 1 to 2 s each on 4 vCPUs (AMD EPYC), summing to 15 s.", "Its runs, timed or not, include those on the perfect crystal, and the semilocal search for the defect's structures."]}}